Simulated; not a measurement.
{"formula": "Ca2Co2Ge2N", "space_group": "C2/m", "property": "magnetic ground state among collinear orders", "method": {"name": "r²SCAN", "program": "dft", "known_error": "On metals of V to Ni other than oxides and halides in our tests, it told rightly whether a magnet has a net moment or is an antiferromagnet in 82 of 96, made strong magnets' net moments 14% too large on average, and gave moments to 13 of 22 that have no magnetic order. Its competing phases and elements may have used any of our builds. Put on one zero, their energies agreed within 0.13 meV per atom in nine of ten, but about one magnetic run in fifty ended in another state."}, "notes": ["The moments are spins alone, and a site's is that within a sphere whose radius is about 0.4 of its atom's shortest bond.", "Plain r²SCAN's moments in the antiferromagnetic metals that we tested were about right where the measured ones are large, but 1 to 2 μB too high where those are about 2 μB or less. Plain r²SCAN also gives moments, small or large, to many metals that have no magnetic order.", "r²SCAN puts the magnetic metals Cr, Fe and Co too low in energy beside many of their compounds, so this crystal's energy above the hull may be too high."], "caution": "Some of these results are doubtful; see the notes after them.", "values": {"magnetic_order": "antiferromagnetic", "kind_of_order_is_decided_in_this_method": true, "net_moment_μB_per_formula_unit": 0.0, "site_moments_μB": {"Co": [1.1, -1.1]}, "list_of_orders": [{"order": "spins opposed in none of the Co–Co pairs at 3.00 Å, none at 3.54 Å and all at 5.35 Å (0.8 μB on Co)", "energy_meV_per_magnetic_atom": -2.1}, {"order": "parallel spins (0.9 μB on Co)", "energy_meV_per_magnetic_atom": 0}, {"order": "the ground state's order (spins opposed in half of the Co–Co pairs at 3.00 Å, all at 3.54 Å and 2/3 at 5.35 Å)", "energy_meV_per_magnetic_atom": 7.4}, {"order": "spins opposed in half of the Co–Co pairs at 3.00 Å, all at 3.54 Å and 1/3 at 5.35 Å", "energy_meV_per_magnetic_atom": 7.6}]}, "structure": {"cell": {"a": 10.87, "b": 3.901, "c": 6.962, "beta": 129.24}, "sites": [["Ca", "4i", 0.4404, 0, 0.7139], ["Co", "4i", 0.19, 0, 0.0795], ["Ge", "4i", 0.1589, 0, 0.7084], ["N", "2a", 0, 0, 0]], "relaxed_in": "r²SCAN", "starting_structure": "a calculated one from the Alexandria database"}, "ground_state": {"method": "r²SCAN", "program": "dft", "energy_above_hull_meV_per_atom": 18}, "notes_on_the_results": {"notes": ["By their coarse meshes of k-points, the list's energies can be several meV off.", "Spins are opposed in half of the Co–Co pairs at 2.93 Å and in all at 3.54 Å. The spins form (111) layers 1.2 to 1.4 Å apart, two up and two down. The pairs that N bridges at over 140° are Co–N–Co at 3.54 Å (180°), all opposed.", "This is the lowest state found from 14 collinear starts. The list's distances and energies, per Co, are from rougher runs with fewer k-points, on the structure relaxed from parallel spins. With the two compared states relaxed and with the full k-points, this state lies 14.1 meV per Co below parallel spins. The order that is lowest in the list ends 13.8 meV per Co above this one. The list leaves out further states, from +8.9 up.", "In its magnetic order, a distortion shifts atoms by up to 0.02 Å, which is averaged out in the structure that is given."]}}